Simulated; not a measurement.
{"formula": "CuAuSe2S2", "space_group": "P2_1/m", "property": "infrared spectrum", "method": {"name": "r²SCAN, from the harmonic vibrations at Γ and the Born charges", "program": "dft", "known_error": "In our tests of r²SCAN on 200 measured infrared and Raman lines of 41 crystals, half of the frequencies were within 1.6% and nine in ten within 7%, soft ones worst, but no intensity was compared with a measurement."}, "notes": ["By symmetry, the optical modes are 9Ag + 6Bg, seen in Raman spectra alone; and 8Au + 10Bu, seen in infrared spectra alone.", "Only a few kinds of bond are examined in naming a mode's motion, so it may also stretch others.", "The lines are at their harmonic, transverse frequencies. Stability away from Γ wasn't calculated. Intensities are areas, averaged over directions and for a mole of the formula as it's written. A relative one has the largest as 100, and is null where symmetry forbids the line. Brackets give the direction of the field that is absorbed. Only the main shares of the kinetic energy are given.", "The values leave out spin–orbit coupling.", "The remaining notes are on the crystal's structure and ground state.", "r²SCAN puts Cu's and Ag's filled d levels too high, so such a compound's gap is typically 0.6 to 1.1 eV too narrow, and can close."], "caution": "Some of these results are doubtful; see the notes after them.", "structure": {"cell": {"a": 4.376, "b": 7.243, "c": 7.947, "beta": 92.81}, "sites": [["Cu", "2e", 0.4926, 0.25, 0.34], ["Au", "2a", 0, 0, 0], ["Se", "4f", 0.1118, 0.5031, 0.3101], ["S", "2e", 0.5849, 0.25, 0.6278], ["S", "2e", 0.6802, 0.25, 0.0744]], "relaxed_in": "r²SCAN", "starting_structure": "a calculated one from the Open Quantum Materials Database"}, "values": {"infrared_active_lines": 18, "strongest_line_cm-1": null}, "ground_state": {"method": "r²SCAN", "program": "dft", "energy_above_hull_meV_per_atom": 42, "magnetic_order": "none"}, "notes_on_the_results": {"notes": ["In r²SCAN the gap is only 0.21 eV, under the 0.3 eV that we ask of an infrared spectrum. So the spectrum's numbers are only as calculated, and none but the number of lines counts as a value.", "The Born charges, as means over directions and each element's atoms, are 0.60 for Cu, 0.64 for Au, −0.11 for Se and −0.51 for S. A line's dipole needn't follow from the mean Born charges, since their principal values run from −0.09 to 1.29 for Cu, from −0.13 to 1.63 for Au, from −1.00 to 1.11 for Se and from −2.09 to 0.37 for S."]}, "run_times": {"this_property": ["r²SCAN DFPT Γ-point phonons, permittivity and Born charges with their ground state (12 atoms, 160 k-points, further k-points of its own for the field's response): 4.0 min on 16 vCPUs (Intel Xeon)."]}}